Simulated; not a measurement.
{"formula": "Na4HgBi2", "space_group": "R-3m", "property": "effective masses", "method": {"name": "r²SCAN+rVV10 without spin–orbit coupling or phonons, as the bare bands' conductivity masses, averaged over each edge's carriers at 300 K", "program": "The DFT code and BoltzTraP2 26.3.1", "known_error": "In our tests on two lead chalcogenides, of whose gaps spin–orbit coupling takes much, masses without it were about four times the measured ones or more."}, "notes": ["A carrier's mass is the harmonic mean over directions.", "The distance to the next band is the least at one k-point, among the states within 0.1 eV of the edge.", "Spin–orbit coupling splits a degenerate valence top, and can make the holes' density-of-states mass lighter.", "Coordinates of k are in the reciprocal axes of the conventional cell.", "The remaining notes are on the crystal's structure and ground state.", "Without spin–orbit coupling, the gap in r²SCAN+rVV10 of a compound of Pb, Bi or Po can be far wider than the real one, as it is in PbTe and Bi₂Te₃.", "With spin–orbit coupling a gap in r²SCAN+rVV10 is usually too narrow, so it needn't be nearer the real one than the gap without."], "caution": "Some of these results are doubtful; see the notes after them.", "values": {"electron_mass_mₑ": 0.14, "electron_masses_by_direction_mₑ": {"in the ab plane": 0.19, "along c": 0.092}, "electron_density_of_states_mass_mₑ": 0.14, "effective_density_of_conduction_states_at_300_K_per_cm3": 1.4e+18, "conduction_bottom_at": "Γ", "distance_to_the_next_conduction_band_eV": 1.75, "hole_mass_mₑ": 0.82, "hole_masses_by_direction_mₑ": {"in the ab plane": 0.73, "along c": 1.1}, "hole_density_of_states_mass_mₑ": 1.9, "effective_density_of_valence_states_at_300_K_per_cm3": 6.5e+19, "valence_top_at": "zone-boundary point k = (0, 0, 1.5)", "distance_to_the_next_valence_band_eV": 0.0}, "structure": {"cell": {"a": 5.45, "c": 28.389}, "sites": [["Na", "6c", 0, 0, 0.2105], ["Na", "6c", 0, 0, 0.3987], ["Hg", "3a", 0, 0, 0], ["Bi", "6c", 0, 0, 0.0965]], "relaxed_in": "r²SCAN+rVV10", "starting_structure": "a calculated one from the Alexandria database"}, "ground_state": {"method": "r²SCAN+rVV10", "program": "dft", "energy_above_hull_meV_per_atom": 51, "magnetic_order": "none"}, "notes_on_the_results": {"notes": ["Spin–orbit coupling, which is left out, takes much of HSE06's gap, so the real masses may be far from these, and even several times lighter.", "Two bands meet at the valence top, to within 5 meV.", "With spin–orbit coupling HSE06 leaves little or no gap, so the real crystal may be a semimetal without these band edges."]}, "run_times": {"this_property": ["r²SCAN+rVV10 single point with band energies (7 atoms, 108 k-points, bands at 35 k-points): 18 s on 4 vCPUs (Intel Xeon).", "r²SCAN+rVV10 single point with band energies, 5 runs (7 atoms, 108 k-points): from 6 s (bands at 248 k-points) to 17 s (bands at 320 k-points) on 16 vCPUs (Intel Xeon), summing to 57 s.", "BoltzTraP2, band interpolation and Boltzmann transport (7 atoms, 5 bands, 646 irreducible k-points): 18 s on 4 vCPUs (AMD EPYC).", "Together these used 18 vCPU-minutes."]}}